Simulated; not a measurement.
{"formula": "LaIrAl4Si2", "space_group": "P4/mmm", "property": "optical response and colour of a metal", "method": {"name": "r²SCAN", "program": "dft", "known_error": "In our tests on 21 metals, its reflectance near 633 nm missed the measured one by 4 percentage points in the median, but by 19 to 28 in copper, TiN and AuAl₂, and in an earlier test by 38 in VN."}, "notes": ["The spectrum is that of independent particles, without local fields or spin–orbit coupling. The free electrons' damping isn't calculated, but taken as 0.1 eV. The transitions between bands are smeared by 0.1 eV, and their lifetimes, which would smooth peaks and dips, are left out.", "A reflectance is a flat surface's at normal incidence, and the colour is that of its mirror reflection in daylight. They and ε are means over polarisations. The film is free-standing and has that mean ε, and the sunlight is AM1.5G. The sphere is far smaller than the wavelength, and a value for a range is a mean over photon energy. The dip is the lowest clear local minimum from 390 to 750 nm, and its place is only rough.", "r²SCAN misplaces the f levels of La, so the transitions from or to them are unreliable.", "The lowest plasmon is taken as the first energy at which ε₁ rises through zero with an ε₂ under 2, or under 5 if that zero is sharp. The strongest peak of energy loss can lie far higher. Over 8 eV ε₁ often grazes zero, so the plasmon can be many eV wide, and another zero could have counted. Its energy hasn't been tested against measurement."], "structure": {"cell": {"a": 4.261, "c": 8.056}, "sites": [["La", "1a", 0, 0, 0], ["Ir", "1b", 0, 0, 0.5], ["Al", "4i", 0, 0.5, 0.3345], ["Si", "2h", 0.5, 0.5, 0.1435]], "relaxed_in": "r²SCAN", "starting_structure": "a guess, made by putting other elements into another crystal's structure, and relaxing or resizing it with learned potentials"}, "values": {"unscreened_plasma_energy_of_free_electrons_eV": 3.55, "least_unscreened_plasma_energy_over_polarisations_eV": 3.04, "polarisation_of_plasmon_and_onset": "across c", "lowest_plasmon_eV": 15.87, "interband_onset_eV": null, "reflectance_percent": {"450 nm": 49, "550 nm": 53, "633 nm": 54, "650 nm": 54}, "permittivity_at_633_nm": {"ε1": 3.1, "ε2": 25}, "dip_in_reflectance": {"wavelength_nm": 420, "reflectance_percent": 48}, "interband_ε2": {"0.5 eV": 35, "0.75 eV": 27, "1 eV": 26, "1.25 eV": 29, "1.5 eV": 25, "2 eV": 24, "3 eV": 16, "5 eV": 11}, "colour_CIELAB": {"L*": 78, "a*": 0, "b*": 4, "C*": 4}, "sunlight_absorbed_by_an_opaque_piece_percent": 45, "daylight_through_a_10_nm_film_percent": 21, "width_of_hyperbolic_range_eV": 0.0, "absorption_of_a_small_sphere_in_water_um2_per_um3": {"400 to 700 nm": 13, "700 to 1350 nm": 4.9}, "mean_interband_ε2_from_800_to_2500_nm": 28}, "ground_state": {"method": "r²SCAN", "program": "dft", "energy_above_hull_meV_per_atom": 0, "magnetic_order": "none"}, "notes_on_the_results": {"notes": ["The free electrons' plasma energy is 3.55 eV (3.8 across c and 3.0 along c). The plasmon is given for light polarised across c, where the crystal conducts best. That polarisation's ε₁ first rises through zero at 0.95 eV, but with an ε₂ of 24 that is too damped to count as a plasmon. The lowest zero that is sharp, or has little loss, is the plasmon at 15.87 eV.", "For light polarised across c, the ε₂ of the transitions between bands is already over 1 at 0.3 eV, the lowest energy that is looked at, so no onset is given. A clear window, in which it stays under 1 just above the plasmon, is looked for only where the plasmon lies under 5 eV.", "At 633 nm, depending on the polarisation, it reflects 52% across c and 60% along c, a contrast of 9 points by the unrounded values.", "The absorption of a small sphere of it in water has no strong, clear peak between 0.5 and 5 eV, but rises to 51 μm² per μm³ by 5 eV. The sphere's plasmon needs ε₁ near −3.5 and a small ε₂.", "From 2.03 eV to 2.86 eV, ε₁ is negative for one polarisation and positive for another, and that is the widest of several such stretches. But to count as hyperbolic it has to be larger in size than ε₂ in both, and no such range is 0.05 eV wide. Within that stretch it comes nearest at 2.33 eV, where ε is 2.3 + 18i across c and −3.1 + 23i along c."]}, "run_times": {"this_property": ["r²SCAN single point with independent-particle optics (8 atoms, 392 k-points, 61 empty bands): 8.2 min on 4 vCPUs (AMD EPYC)."]}}